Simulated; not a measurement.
{"property": "core-level binding energies and their shifts (XPS)", "surface": "hydroxylated monoclinic ZrO₂(-111), with 4.5 bridging OH per nm²", "species": "Si(nPr)Cl3 (trichloro(propyl)silane), adsorbed whole. 2 of its Cl are each bonded to 1 Zr of the surface; its Si is bonded to 2 O of the surface. It accepts 3 hydrogen bonds. Within the slab 1 Zr–O bond opened.", "structure_from": "r²SCAN+rVV10 in our DFT code relaxed it, after a search with a learned potential. It's the lowest structure found in which the adsorbate stays whole, but the search also met a lower product of a reaction. In that functional it lies at -2.04 eV from the clean slab and the free adsorbate.", "series": ["Core levels after adsorption of Si(nPr)Cl3 on hydroxylated crystalline oxides, changing the oxide"], "slab": "The slab was cut from the bulk crystal, with 3 trilayers, of which the lowest is held. Water was split on it, at places that were sought with the learned potential PET-MAD and ranked in r²SCAN+rVV10. Its back has the same ending, which is held too. Here its cell has 19 H, 78 O, 36 Zr, Si, 3 C and 3 Cl in all, on 1.33 nm², which makes 0.75 of the added species per nm². Every OH bridges two Zr, whereas half of those on the like face of HfO₂ are terminal, so the two differ in their sites as well as their cation.", "definition": "A binding energy is the energy that takes one electron out of that atom's core shell, with the other electrons relaxed and the nuclei held, as in the main line of an X-ray photoelectron spectrum (XPS). It counts from the clean face's vacuum level, with the substrate's own lines held where they are on the clean face, as spectra are aligned in practice. A measured spectrum counts from the sample's Fermi level, and so lies several eV lower, so it's the distances between the lines here, the substrate's included, that compare with one. A shift is this line less the other, so that a positive one is a higher binding energy. Its initial-state part is the change in the depth of the shell's Kohn–Sham level without a hole, and its final-state part is the rest, which is negative where the hole is better screened. Satellites, multiplets and vibrations are left out.", "method": "Plane-wave PAW DFT in VASP 6.6.1, in r²SCAN, HSE06 and PBEsol, all on that one structure, with a cutoff of 450 eV, real-space projectors, Gaussian smearing of 0.05 eV, the Γ point, and the Coulomb kernel cut off across the vacuum. The PAW files are H, O, Zr_sv, Si_GW, C and Cl_GW. Each energy is the difference of two self-consistent total energies, with and without the hole (ΔSCF). The hole is spherical and has no spin, and the rest of the core is frozen. The runs have no spin. The electron leaves the slab. Our own classical correction turns the thin slab, with a hole in every cell, into a thick solid with one hole. It treats the hole as a charge in a layered dielectric (after Komsa and Pasquarello, Phys. Rev. Lett. 110, 095505, 2013), whose permittivity is the slab's own answer to a field in r²SCAN. With a hole the bands' fillings are held, with few or no empty bands, so VASP's warnings of too few bands and of their order are expected. The energy is minimised until a step gains under 3 meV, or for at most 16 steps (twice, if those still gain over 30), in PBEsol from the ground state's orbitals, and then in each other functional from the last one's. That aims at the state which grows out of the ground state, though where the hole pulls an empty level down, electrons can drift into it. Charges are Bader's, from critic2, and count the hole's own. They're only a rough guide to a shift, since a hole makes its atom's basin swell, and the border between two atoms of one element moves easily. So a species' gain of Bader electrons overstates what the hole draws from the slab, most of all where its atom is bonded to the surface. A bond here is a distance within about 0.4 Å of the sum of two covalent radii.", "scale": "The calculation gives only differences, so each functional is made to match one measured line of each element, which no shift depends on: Si 2p3/2 at 107.1 eV in SiH4 gas (our estimate from the 107.3 eV that Ozaki et al., 2016 give for Si 2p, which we take for the doublet's centre); Cl 2p3/2 at 207.39 eV in HCl gas (as given by Beach, 1985); C 1s at 290.84 eV in CH4 gas (as given by Wang and Chong, 2025); Zr 3d5/2 at 178.8 eV from the Fermi level in zirconium (as given by the X-Ray Data Booklet), with HSE06 made to match r²SCAN on ZrCl4 gas instead; O 1s at 539.9 eV in H2O gas (as given by Ozaki et al., 2016). ", "known_errors": "Our lab check was on OH, water and small molecules on oxides, half of them on TiO₂. r²SCAN missed 14 measured shifts between two lines of one element in one sample by 0.30 eV on average, or 11% of their mean size (HSE06 by 0.31 eV and PBEsol by 0.29 eV), and by 1.1 at most, and had the right sign in 14 of the 14 of 0.2 eV or more. It missed 4 distances between lines of unlike elements by 0.34 eV on average, or 0.16% (HSE06 by 0.26 eV and PBEsol by 0.53 eV), and by 0.5 at most. That met our own marks. It had no case like this one, with such a species on this sort of substrate, so these values' errors may be larger. A transition metal's own line in a compound is less sure: r²SCAN missed 6 measured shifts of Ti, Cr, Fe and Co between gases by 0.45 eV on average, or 18% (HSE06 by 0.30 eV). The scale of Zr is set in a metallic crystal, and carries over to other materials less well. On such scales r²SCAN's binding energies of gases were off from measurements by -0.1 to +0.1 eV for Sn, -1.2 to -0.3 eV for Ti, -1.1 to -0.3 eV for Cr, +0.3 to +0.4 eV for Fe and +0.2 to +0.9 eV for Co (at most 0.3%), and no other element was tested. A distance between such a line and another element's has that error too, and shifts between like compounds should be surer. On the molecules by which we chose the PAW files, r²SCAN's shifts differed on average from those of all-electron PySCF, whose whole core relaxes, by 0.18 eV for Si (7%; 6 molecules; 0.11 eV in the final-state part alone), 0.09 eV for Cl (3%; 7 molecules; 0.03 eV in the final-state part alone), 0.05 eV for C (1%; 10 molecules; 0.03 eV in the final-state part alone), 0.05 eV for Zr (2%; 4 molecules; 0.05 eV in the final-state part alone) and 0.03 eV for O (2%; 8 molecules; 0.05 eV in the final-state part alone). In tests on a few insulators and semiconductors, a line moved by 0.03 eV on average and 0.16 at most with the holes twice as far apart, at the same coverage (21 holes, in PBEsol); by 0.03 eV on average and 0.10 at most with a thicker slab (9 holes, in PBEsol); by 0.01 eV on average and 0.08 at most with a finer k-mesh (15 holes, in PBEsol); by 0.03 eV on average and 0.13 at most with a cutoff of 600 eV and exact projectors (9 holes, in r²SCAN). Between our thin slabs of one compound, the distance of the substrate's own lines from each other varies by up to about 0.4 eV (0.7 in SrTiO₃). No shift of a surface species from a free molecule was checked against measurements, and such a one also has the error of the face's vacuum level. The lines are for this coverage, and include the field of the species in the other cells. In three PBEsol tests outside metals, a quarter of the coverage moved a line by 0.14 to 0.37 eV, or 14 to 27% of the species' change to the vacuum level. A line also depends on its structure: bonds 0.02 Å shorter moved one molecule's Hf 4f by 0.22 eV.", "doubts_on_the_structure": ["It counts as whole, but has 1 Si–Cl bond stretched by over 18%, and so has gone part of the way to a reaction."], "substrate": {"about": "Its own lines are of a hole on one atom near the clean slab's middle, which is only 5 Å under its outermost atoms, moved by their initial-state shifts to the mean of that element's atoms there.", "binding_energy_eV": {"Zr 3d5/2": {"r²SCAN": 186.1, "HSE06": 186.12, "PBEsol": 185.78}, "O 1s": {"r²SCAN": 534.66, "HSE06": 534.63, "PBEsol": 534.83}}, "standard_deviation_of_those_atoms'_levels_in_r²SCAN_eV": {"Zr": 0.05, "O": 0.22}, "electronic_permittivity_in_the_slab's_middle_in_r²SCAN": 4.9, "change_of_the_vacuum_level_from_the_clean_face's_in_r²SCAN_eV": 0.41}, "lines": [{"line": "Si 2p3/2", "atom": "Si1", "which_is": "Si in Si(nPr)Cl3, bonded to C and 2 Cl, and to 2 O of the surface", "atoms_like_it_with_itself": 1, "bond_lengths_ang": {"C": [1.91], "Cl": [2.24, 2.26], "surface O": [1.74, 1.79]}, "height_over_the_clean_face's_outermost_heavy_atom_ang": 1.1, "binding_energy_eV": {"r²SCAN": 107.04, "HSE06": 107.18, "PBEsol": 106.87}, "shifts": [{"from": "free Si(nPr)Cl3's Si bonded to C and 3 Cl", "eV": {"r²SCAN": -1.86, "HSE06": -1.8, "PBEsol": -1.89}, "initial-state_part_in_r²SCAN_eV": -0.54, "final-state_part_in_r²SCAN_eV": -1.32}], "in_r²SCAN": {"bader_charge_without_and_with_the_hole_e": [2.9, 2.26], "species'_gain_of_bader_electrons_with_the_hole": 0.42, "correction_for_the_hole's_images_already_included_eV": 2.7}}, {"line": "Cl 2p3/2", "atom": "Cl2", "which_is": "Cl in Si(nPr)Cl3, bonded to Zr of the surface", "atoms_like_it_with_itself": 1, "bond_lengths_ang": {"surface Zr": [2.67]}, "hydrogen_bonds": ["accepted from O, 2.54 Å from the H"], "height_over_the_clean_face's_outermost_heavy_atom_ang": 0.7, "binding_energy_eV": {"r²SCAN": 203.17, "HSE06": 203.17, "PBEsol": 203.21}, "shifts": [{"from": "free Si(nPr)Cl3's Cl bonded to Si", "eV": {"r²SCAN": -2.98, "HSE06": -2.97, "PBEsol": -2.92}, "initial-state_part_in_r²SCAN_eV": -1.25, "final-state_part_in_r²SCAN_eV": -1.73}], "in_r²SCAN": {"bader_charge_without_and_with_the_hole_e": [-0.74, -0.02], "species'_gain_of_bader_electrons_with_the_hole": 0.2, "correction_for_the_hole's_images_already_included_eV": 2.58}}, {"line": "C 1s", "atom": "C3", "which_is": "C in Si(nPr)Cl3, bonded to 2 H, C and Si", "atoms_like_it_with_itself": 1, "bond_lengths_ang": {"H": [1.09, 1.1], "C": [1.52], "Si": [1.91]}, "height_over_the_clean_face's_outermost_heavy_atom_ang": 3.0, "binding_energy_eV": {"r²SCAN": 288.26, "HSE06": 288.33, "PBEsol": 288.39}, "shifts": [{"from": "free Si(nPr)Cl3's C bonded to 2 H, C and Si", "eV": {"r²SCAN": -2.34, "HSE06": -2.33, "PBEsol": -2.31}, "initial-state_part_in_r²SCAN_eV": -1.19, "final-state_part_in_r²SCAN_eV": -1.15}], "in_r²SCAN": {"bader_charge_without_and_with_the_hole_e": [-0.59, -1.35], "species'_gain_of_bader_electrons_with_the_hole": 0.16, "correction_for_the_hole's_images_already_included_eV": 2.94}}, {"line": "Cl 2p3/2", "atom": "Cl4", "which_is": "Cl in Si(nPr)Cl3, bonded to Si, and to Zr of the surface", "atoms_like_it_with_itself": 1, "bond_lengths_ang": {"Si": [2.24], "surface Zr": [2.96]}, "hydrogen_bonds": ["accepted from O, 2.56 Å from the H"], "height_over_the_clean_face's_outermost_heavy_atom_ang": 1.2, "binding_energy_eV": {"r²SCAN": 203.63, "HSE06": 203.63, "PBEsol": 203.65}, "shifts": [{"from": "free Si(nPr)Cl3's Cl bonded to Si", "eV": {"r²SCAN": -2.52, "HSE06": -2.52, "PBEsol": -2.48}, "initial-state_part_in_r²SCAN_eV": -1.01, "final-state_part_in_r²SCAN_eV": -1.51}], "in_r²SCAN": {"bader_charge_without_and_with_the_hole_e": [-0.76, -0.02], "species'_gain_of_bader_electrons_with_the_hole": 0.17, "correction_for_the_hole's_images_already_included_eV": 2.66}}, {"line": "Cl 2p3/2", "atom": "Cl5", "which_is": "Cl in Si(nPr)Cl3, bonded to Si", "atoms_like_it_with_itself": 1, "bond_lengths_ang": {"Si": [2.26]}, "hydrogen_bonds": ["accepted from O, 2.00 Å from the H"], "height_over_the_clean_face's_outermost_heavy_atom_ang": 1.3, "binding_energy_eV": {"r²SCAN": 203.04, "HSE06": 203.02, "PBEsol": 203.08}, "shifts": [{"from": "free Si(nPr)Cl3's Cl bonded to Si", "eV": {"r²SCAN": -3.11, "HSE06": -3.12, "PBEsol": -3.04}, "initial-state_part_in_r²SCAN_eV": -1.58, "final-state_part_in_r²SCAN_eV": -1.53}], "in_r²SCAN": {"bader_charge_without_and_with_the_hole_e": [-0.76, -0.02], "species'_gain_of_bader_electrons_with_the_hole": 0.17, "correction_for_the_hole's_images_already_included_eV": 2.69}}, {"line": "C 1s", "atom": "C6", "which_is": "C in Si(nPr)Cl3, bonded to 2 H and 2 C", "atoms_like_it_with_itself": 1, "bond_lengths_ang": {"H": [1.09, 1.1], "C": [1.52, 1.52]}, "height_over_the_clean_face's_outermost_heavy_atom_ang": 3.7, "binding_energy_eV": {"r²SCAN": 289.2, "HSE06": 289.24, "PBEsol": 289.27}, "shifts": [{"from": "free Si(nPr)Cl3's C bonded to 2 H and 2 C", "eV": {"r²SCAN": -1.81, "HSE06": -1.8, "PBEsol": -1.79}, "initial-state_part_in_r²SCAN_eV": -0.85, "final-state_part_in_r²SCAN_eV": -0.96}], "in_r²SCAN": {"bader_charge_without_and_with_the_hole_e": [0.09, -1.07], "species'_gain_of_bader_electrons_with_the_hole": 0.13, "correction_for_the_hole's_images_already_included_eV": 3.06}}, {"line": "C 1s", "atom": "C7", "which_is": "C in Si(nPr)Cl3, bonded to 3 H and C", "atoms_like_it_with_itself": 1, "bond_lengths_ang": {"H": [1.09, 1.09, 1.09], "C": [1.52]}, "height_over_the_clean_face's_outermost_heavy_atom_ang": 5.2, "binding_energy_eV": {"r²SCAN": 289.28, "HSE06": 289.31, "PBEsol": 289.33}, "shifts": [{"from": "free Si(nPr)Cl3's C bonded to 3 H and C", "eV": {"r²SCAN": -1.5, "HSE06": -1.49, "PBEsol": -1.48}, "initial-state_part_in_r²SCAN_eV": -0.73, "final-state_part_in_r²SCAN_eV": -0.77}], "in_r²SCAN": {"bader_charge_without_and_with_the_hole_e": [-0.01, -1.09], "species'_gain_of_bader_electrons_with_the_hole": 0.12, "correction_for_the_hole's_images_already_included_eV": 3.26}}, {"line": "Zr 3d5/2", "atom": "Zr8", "which_is": "surface Zr bonded to 6 O, and to Cl of the species", "atoms_like_it_with_itself": 2, "bond_lengths_ang": {"O": [2.0, 2.11, 2.14, 2.19, 2.23, 2.29], "species Cl": [2.67]}, "height_over_the_clean_face's_outermost_heavy_atom_ang": -1.7, "binding_energy_eV": {"r²SCAN": 186.32, "HSE06": 186.35, "PBEsol": 185.97}, "shifts": [{"from": "the substrate's own line", "eV": {"r²SCAN": 0.21, "HSE06": 0.23, "PBEsol": 0.19}, "initial-state_part_in_r²SCAN_eV": 0.2, "final-state_part_in_r²SCAN_eV": 0.01}], "in_r²SCAN": {"bader_charge_without_and_with_the_hole_e": [2.62, 2.66], "correction_for_the_hole's_images_already_included_eV": 2.36}}, {"line": "O 1s", "atom": "O9", "which_is": "surface O bonded to 3 Zr, and to Si of the species", "atoms_like_it_with_itself": 1, "bond_lengths_ang": {"Zr": [2.29, 2.37, 2.49], "species Si": [1.74]}, "height_over_the_clean_face's_outermost_heavy_atom_ang": -0.6, "binding_energy_eV": {"r²SCAN": 535.46, "HSE06": 535.49, "PBEsol": 535.56}, "shifts": [{"from": "the substrate's own line", "eV": {"r²SCAN": 0.8, "HSE06": 0.86, "PBEsol": 0.73}, "initial-state_part_in_r²SCAN_eV": 0.51, "final-state_part_in_r²SCAN_eV": 0.29}], "in_r²SCAN": {"bader_charge_without_and_with_the_hole_e": [-1.51, -0.92], "correction_for_the_hole's_images_already_included_eV": 2.48}}, {"line": "O 1s", "atom": "O10", "which_is": "surface O bonded to H and Zr, and to Si of the species", "atoms_like_it_with_itself": 1, "bond_lengths_ang": {"H": [0.96], "Zr": [2.19], "species Si": [1.79]}, "height_over_the_clean_face's_outermost_heavy_atom_ang": 0.9, "binding_energy_eV": {"r²SCAN": 537.2, "HSE06": 537.2, "PBEsol": 537.2}, "shifts": [{"from": "the substrate's own line", "eV": {"r²SCAN": 2.54, "HSE06": 2.56, "PBEsol": 2.37}, "initial-state_part_in_r²SCAN_eV": 1.19, "final-state_part_in_r²SCAN_eV": 1.35}], "in_r²SCAN": {"bader_charge_without_and_with_the_hole_e": [-1.42, -0.87], "correction_for_the_hole's_images_already_included_eV": 2.64}}], "agreement_of_the_functionals": {"shifts_whose_sign_they_agree_on": 10, "shifts_whose_sign_they_disagree_on": 0, "their_mean_span": "0.07 eV, or 4% of the shifts' mean size"}, "clean_face's_top_atoms'_binding_energies_in_r²SCAN_eV": ["O bonded to H and 2 Zr, 0.0 Å deep: 535.68", "O bonded to H and 2 Zr, 0.3 Å deep: 536.22", "Zr bonded to 7 O, 1.2 Å deep: 186.55", "O bonded to 3 Zr, 1.2 Å deep: 534.07", "Zr bonded to 6 O, 1.7 Å deep: 185.88", "O bonded to 4 Zr, 2.6 Å deep: 534.58", "Zr bonded to 7 O, 2.0 Å deep: 186.24", "O bonded to 3 Zr, 1.8 Å deep: 534.34", "O bonded to 3 Zr, 2.8 Å deep: 534.17"], "structure": {"about": "In Å, with z along the outward normal. The atoms with lines are numbered, and the rest of the species and the slab's nearest atoms follow.", "cell_ang": [[11.97, 0.0, 0.0], [-4.981, 11.115, 0.0], [0.0, 0.0, 26.0]], "atoms": ["Si1 0.00 0.00 0.00", "Cl2 -2.03 1.53 -0.46", "C3 0.00 0.24 1.89", "Cl4 1.63 -1.54 0.07", "Cl5 -1.59 -1.59 0.21", "C6 -1.01 1.17 2.55", "C7 -0.83 1.23 4.06", "Zr8 -1.96 0.29 -2.82", "O9 0.00 -0.15 -1.74", "O10 0.88 1.54 -0.24", "H 0.17 1.59 4.32", "H -0.95 0.24 4.51", "H -1.55 1.90 4.52", "H -2.02 0.83 2.31", "H -0.93 2.18 2.13", "H -0.10 -0.76 2.32", "H 1.02 0.57 2.13", "H 0.58 2.23 0.35", "O -3.82 -0.30 -2.41", "H -3.07 -2.40 -0.85", "O -1.39 -1.66 -3.40", "O -3.06 2.10 -3.13", "O -0.58 1.80 -3.59", "Zr 1.23 1.92 -2.37", "O -2.29 0.18 -5.03", "H 2.93 0.56 -0.63", "Zr 0.66 -2.24 -2.64", "H -2.97 3.87 -0.69", "O 2.97 0.86 -1.54", "H 4.18 -1.68 -0.68", "O 0.08 3.71 -2.02", "O -3.63 -2.95 -1.44", "O 2.61 -1.60 -2.96", "O -2.90 4.51 -1.41", "O -0.62 -3.75 -2.07", "Zr -5.03 1.48 -2.81", "O 2.17 1.02 -3.95", "O 2.58 3.47 -2.37", "O 4.67 -2.36 -1.15", "Zr -1.75 3.69 -3.07", "Zr -1.14 -1.64 -5.53"]}, "run_times": ["the ground state of a slab in VASP, in PBEsol and then r²SCAN and then HSE06, with its answer to a field (140 atoms): 5,840 s on 16 vCPUs (AMD EPYC).", "a core hole of a slab in VASP, in PBEsol and then r²SCAN and then HSE06, 10 runs (140 atoms): 1,709 to 3,666 s each on 16 vCPUs (AMD EPYC, Intel Xeon)."]}